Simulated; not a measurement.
{"material": "Bi(0001) on BaO-ended BaTiO₃(001) (cubic perovskite structure)", "family": "metal films on oxides and halides", "design": {"metal": "Bi(0001)", "substrate": "BaTiO3(001):BaO"}, "interface": "Bi(0001) on BaO-ended BaTiO₃(001) (cubic perovskite structure)", "metal_structure": "α-arsenic", "model": "A clean film on a clean face, at 0 K. It is strained to a common cell with at least six of its atoms to a layer, and never to a smaller one or a multiple of that, even where the two lattices match, so it usually meets the face at many different sites. The work of adhesion is the work to part them, or twice the metal's surface energy if that is less. The contact angle follows from it by the Young–Dupré equation.", "method": "r²SCAN+rVV10 with PAW, in the DFT code. The learned potential PET-MAD searched for the face's reconstruction and the film's placing, and DFT relaxed the lowest that it found, with the ceramic's lower half held and the film's outer layers rigid. There is no dipole correction. Each material's crystal, the ceramic's surface energy and the metal's were calculated once beforehand, and aren't among this design's timed runs. The crystals are from the DFT code, and a surface energy whose method isn't given above is from the DFT code.", "check_against_measurements": {"summary": "The work of adhesion was compared with published wetting, mostly read at second hand (Harding 1970, Ogino 1973, Li 1992, Gladkikh 2015, and others). Nearly all is of liquid drops, whose works were divided by 0.78, the median ratio of the liquids' measured tensions to the calculated surface energies. On 46 pairs, changes were 0.73 J/m² off, against 0.84 for predicting none, but changes of substrate alone were no better than predicting none, and Fe, Co and Ni on silica came out about 1 J/m² too low. So the least change is supported only for a change of metal. A single contact angle, fitted to all pairs, does better, at 0.60. Pairs that reacted in the laboratory were left out, though some are allowed here, such as Ti on MgO. The angle was not scored, and the height and the barrier are unchecked. Three pairs that were found later, on Y₂O₃ and BaTiO₃, were missed by 0.4 to 0.6 J/m², and leave those figures nearly as they are. Only 16 of the listed crystals were compared, so the rest are unchecked, as are films of Sb, Bi and compounds.", "properties": {"work of adhesion": {"bar": "missed, with an error in a change of 0.73 J/m² where at most 0.45 was allowed, and 73% of signs right where 80% were needed", "least_change_taken_as_resolved": "0.8 J/m²"}}, "failed": {"a work of adhesion's change between two substrates": "an error in a change of 0.68 J/m², against a bar of 0.45 and 0.60 for predicting no change"}}, "warnings": ["There is no Hubbard U, and no spin unless the metal is a magnet, so electrons that pass to the oxide's cations are poorly described.", "There is no spin–orbit coupling, which weakens the bonds of metallic bismuth, and lowers the conduction edge of a compound of lead or bismuth."], "work_of_adhesion_J_per_m2": 0.38, "work_to_part_J_per_m2": 0.38, "work_to_part_before_sides_relax_J_per_m2": 0.41, "work_to_part_by_PET_MAD_J_per_m2": 0.25, "given_back_as_sides_relax_J_per_m2": {"film": 0.0, "ceramic": 0.02}, "contact_angle_degrees": 76, "metal_surface_energy_J_per_m2": 0.31, "ceramic_surface_energy_mean_of_both_faces_J_per_m2": 1.28, "first_layer_above_highest_ceramic_atom_angstrom": 3.26, "first_layer_to_nearest_ceramic_atom": {"Bi–Ba": {"least_angstrom": 3.83, "mean_angstrom": 3.94, "film_atoms": 6, "film_atoms_near_the_least": 6, "near_means_within_angstrom": 0.35}, "Bi–O": {"least_angstrom": 3.18, "mean_angstrom": 3.46, "film_atoms": 6, "film_atoms_near_the_least": 4, "near_means_within_angstrom": 0.35}, "Bi–Ti": {"least_angstrom": 5.07, "mean_angstrom": 5.27, "film_atoms": 6, "film_atoms_near_the_least": 5, "near_means_within_angstrom": 0.35}}, "in_the_top_angstrom_of_a_cell_of_the_bare_face": "1 O and 1 Ba", "area_angstrom2": 111.0, "film_principal_strains": [0.0661, -0.0193], "angle_as_laid_between_film_shortest_in_plane_bond_and_face_shortest_repeat_degrees": 0.0, "k_mesh": [3, 2, 1], "electron_barrier_with_HSE06_edges_eV": 2.03, "ceramic_HSE06_gap_on_its_mesh_eV": 3.24, "barrier_range_over_the_middle_atoms_eV": 0.2, "barrier_definition": "The bulk's HSE06 conduction edge, lined up on the electrostatic potential at the slab's middle atoms, less the slab's r²SCAN+rVV10 Fermi level. The range is the span of those atoms' line-ups. That span is between single sites of a thin, relaxed slab, and isn't the mean's error. In 173 test designs the innermost atoms alone moved the mean by at most about 0.25 eV.", "crystals": ["Bi is indexed in R-3m, with a = 4.521 Å, c = 12.034 Å, as DFT relaxed it. It started from the Crystallography Open Database's entry 9009658, which PET-MAD relaxed first."], "structure_relaxed_by_PET_MAD": {"cell_angstrom": [[3.982, 7.965, 0.0], [-11.947, 3.982, 0.0], [0.0, 0.0, 34.156]], "elements": ["Ba", "Ba", "Ba", "Ba", "Ba", "Ba", "Ba", "O", "O", "O", "O", "O", "O", "O", "Ti", "Ti", "Ti", "Ti", "Ti", "Ti", "Ti", "O", "O", "O", "O", "O", "O", "O", "O", "O", "O", "O", "O", "O", "O", "Ba", "Ba", "Ba", "Ba", "Ba", "Ba", "Ba", "O", "O", "O", "O", "O", "O", "O", "Ti", "Ti", "Ti", "Ti", "Ti", "Ti", "Ti", "O", "O", "O", "O", "O", "O", "O", "O", "O", "O", "O", "O", "O", "O", "Ba", "Ba", "Ba", "Ba", "Ba", "Ba", "Ba", "O", "O", "O", "O", "O", "O", "O", "Ti", "Ti", "Ti", "Ti", "Ti", "Ti", "Ti", "O", "O", "O", "O", "O", "O", "O", "O", "O", "O", "O", "O", "O", "O", "Bi", "Bi", "Bi", "Bi", "Bi", "Bi", "Bi", "Bi", "Bi", "Bi", "Bi", "Bi", "Bi", "Bi", "Bi", "Bi", "Bi", "Bi", "Bi", "Bi", "Bi", "Bi", "Bi", "Bi", "Bi", "Bi", "Bi", "Bi", "Bi", "Bi", "Bi", "Bi", "Bi", "Bi", "Bi", "Bi"], "positions_angstrom": [[-7.992, 3.96, 15.487], [-7.992, 7.945, 15.506], [-4.012, 3.96, 15.491], [-4.005, 7.947, 15.5], [-7.989, 11.925, 15.486], [-0.031, 3.961, 15.504], [-0.017, 7.943, 15.488], [-5.948, 2.003, 15.445], [-5.978, 5.987, 15.448], [-1.967, 2.003, 15.444], [-1.994, 5.987, 15.448], [-5.956, 9.966, 15.446], [-9.949, 5.987, 15.446], [1.997, 5.984, 15.446], [-2.038, 9.915, 13.591], [-6.021, 5.936, 13.593], [-2.035, 1.952, 13.587], [-2.039, 5.934, 13.596], [-6.022, 9.914, 13.594], [-10.002, 5.936, 13.588], [1.943, 5.931, 13.595], [-3.957, 9.965, 13.545], [-7.948, 5.985, 13.541], [-3.956, 2.002, 13.541], [-3.966, 5.984, 13.545], [-7.943, 9.964, 13.548], [0.023, 2.003, 13.537], [0.018, 5.982, 13.547], [-5.966, 4.005, 13.545], [-5.966, 7.985, 13.545], [-1.983, 4.006, 13.546], [-1.982, 7.985, 13.544], [-9.948, 4.002, 13.546], [2.0, 4.004, 13.545], [2.001, 7.985, 13.544], [-7.972, 3.975, 11.497], [-7.973, 7.957, 11.497], [-3.991, 3.976, 11.497], [-3.99, 7.957, 11.498], [-0.008, -0.008, 11.497], [-0.009, 3.976, 11.497], [-0.008, 7.957, 11.498], [-5.968, 1.996, 11.462], [-5.971, 5.978, 11.46], [-1.986, 1.996, 11.462], [-1.989, 5.978, 11.461], [-5.97, 9.96, 11.462], [-9.952, 5.978, 11.461], [1.994, 5.978, 11.462], [-5.974, 1.991, 9.522], [-5.974, 5.974, 9.522], [-1.991, 1.991, 9.522], [-1.991, 5.974, 9.522], [-5.974, 9.956, 9.522], [-9.956, 5.974, 9.522], [1.991, 5.974, 9.522], [-3.982, 9.956, 9.522], [-7.965, 5.974, 9.522], [-3.982, 1.991, 9.522], [-3.982, 5.974, 9.522], [-7.965, 9.956, 9.522], [-0.0, 1.991, 9.522], [0.0, 5.974, 9.522], [-5.974, 3.982, 9.522], [-5.974, 7.965, 9.522], [-1.991, 3.982, 9.522], [-1.991, 7.965, 9.522], [-9.956, 3.982, 9.522], [1.991, 3.982, 9.522], [1.991, 7.965, 9.522], [-7.955, 3.991, 7.445], [-7.955, 7.974, 7.445], [-3.973, 3.991, 7.445], [-3.973, 7.974, 7.445], [-11.938, 3.991, 7.445], [0.009, 3.991, 7.445], [0.009, 7.974, 7.445], [-2.004, 9.943, 7.501], [-5.986, 5.961, 7.501], [-2.004, 1.978, 7.501], [-2.004, 5.961, 7.501], [-5.986, 9.943, 7.501], [-9.968, 5.961, 7.501], [1.979, 5.961, 7.501], [-5.898, 2.065, 5.63], [-5.898, 6.048, 5.63], [-1.915, 2.065, 5.63], [-1.915, 6.048, 5.63], [-5.898, 10.03, 5.63], [-9.88, 6.048, 5.63], [2.067, 6.048, 5.63], [-4.084, 9.892, 5.5], [-8.066, 5.91, 5.5], [-4.084, 1.928, 5.5], [-4.084, 5.91, 5.5], [-8.066, 9.892, 5.5], [-0.102, 1.928, 5.5], [-0.102, 5.91, 5.5], [-6.037, 3.88, 5.5], [-6.037, 7.863, 5.5], [-2.054, 3.88, 5.5], [-2.054, 7.863, 5.5], [-10.019, 3.88, 5.5], [1.928, 3.88, 5.5], [1.928, 7.863, 5.5], [-2.652, 2.137, 18.969], [-0.635, 6.155, 19.011], [-5.28, 6.124, 18.958], [-9.93, 6.108, 18.939], [-3.323, 10.128, 19.023], [-7.954, 10.142, 19.037], [-0.362, 3.472, 20.498], [1.612, 7.48, 20.574], [-3.046, 7.46, 20.54], [-7.679, 7.449, 20.506], [-5.006, 3.486, 20.533], [-5.681, 11.465, 20.572], [0.082, 0.813, 23.032], [2.073, 4.796, 23.032], [-2.573, 4.796, 23.032], [-7.219, 4.796, 23.032], [-0.582, 8.778, 23.032], [-5.228, 8.778, 23.032], [-2.352, 2.141, 24.645], [-0.36, 6.123, 24.645], [-5.006, 6.123, 24.645], [-9.653, 6.123, 24.645], [-3.015, 10.105, 24.645], [-7.661, 10.105, 24.645], [-0.139, 3.468, 27.043], [1.852, 7.45, 27.043], [-2.794, 7.45, 27.043], [-7.44, 7.45, 27.043], [-4.785, 3.468, 27.043], [-5.449, 11.433, 27.043], [0.082, 0.813, 28.656], [2.073, 4.796, 28.656], [-2.573, 4.796, 28.656], [-7.219, 4.796, 28.656], [-0.582, 8.778, 28.656], [-5.228, 8.778, 28.656]]}, "structure_relaxed_by_DFT": {"cell_angstrom": [[3.982, 7.965, 0.0], [-11.947, 3.982, 0.0], [0.0, 0.0, 34.156]], "elements": ["Ba", "Ba", "Ba", "Ba", "Ba", "Ba", "Ba", "O", "O", "O", "O", "O", "O", "O", "Ti", "Ti", "Ti", "Ti", "Ti", "Ti", "Ti", "O", "O", "O", "O", "O", "O", "O", "O", "O", "O", "O", "O", "O", "O", "Ba", "Ba", "Ba", "Ba", "Ba", "Ba", "Ba", "O", "O", "O", "O", "O", "O", "O", "Ti", "Ti", "Ti", "Ti", "Ti", "Ti", "Ti", "O", "O", "O", "O", "O", "O", "O", "O", "O", "O", "O", "O", "O", "O", "Ba", "Ba", "Ba", "Ba", "Ba", "Ba", "Ba", "O", "O", "O", "O", "O", "O", "O", "Ti", "Ti", "Ti", "Ti", "Ti", "Ti", "Ti", "O", "O", "O", "O", "O", "O", "O", "O", "O", "O", "O", "O", "O", "O", "Bi", "Bi", "Bi", "Bi", "Bi", "Bi", "Bi", "Bi", "Bi", "Bi", "Bi", "Bi", "Bi", "Bi", "Bi", "Bi", "Bi", "Bi", "Bi", "Bi", "Bi", "Bi", "Bi", "Bi", "Bi", "Bi", "Bi", "Bi", "Bi", "Bi", "Bi", "Bi", "Bi", "Bi", "Bi", "Bi"], "positions_angstrom": [[-7.987, 3.977, 15.43], [-7.976, 7.962, 15.439], [-4.006, 3.979, 15.432], [-3.992, 7.961, 15.432], [-7.985, 11.943, 15.425], [-0.019, 3.98, 15.441], [-0.015, 7.96, 15.426], [-5.951, 1.997, 15.423], [-5.979, 5.98, 15.428], [-1.97, 1.998, 15.431], [-1.995, 5.98, 15.424], [-5.958, 9.961, 15.422], [-9.949, 5.981, 15.436], [1.996, 5.979, 15.423], [-2.029, 9.939, 13.553], [-6.01, 5.957, 13.551], [-2.028, 1.976, 13.546], [-2.028, 5.955, 13.557], [-6.01, 9.937, 13.559], [-9.992, 5.959, 13.545], [1.955, 5.954, 13.561], [-3.96, 9.965, 13.517], [-7.95, 5.982, 13.516], [-3.958, 2.001, 13.515], [-3.969, 5.98, 13.516], [-7.946, 9.963, 13.518], [0.022, 2.002, 13.516], [0.015, 5.98, 13.518], [-5.966, 3.996, 13.517], [-5.965, 7.977, 13.517], [-1.983, 3.994, 13.519], [-1.983, 7.978, 13.515], [-9.948, 3.998, 13.519], [2.0, 3.994, 13.52], [2.0, 7.979, 13.517], [-7.971, 3.979, 11.477], [-7.97, 7.965, 11.477], [-3.989, 3.982, 11.477], [-3.988, 7.963, 11.477], [-0.006, -0.005, 11.477], [-0.006, 3.984, 11.478], [-0.006, 7.96, 11.477], [-5.968, 1.994, 11.46], [-5.972, 5.976, 11.461], [-1.985, 1.994, 11.465], [-1.99, 5.975, 11.459], [-5.969, 9.959, 11.458], [-9.953, 5.977, 11.466], [1.994, 5.975, 11.458], [-5.974, 1.991, 9.522], [-5.974, 5.974, 9.522], [-1.991, 1.991, 9.522], [-1.991, 5.974, 9.522], [-5.974, 9.956, 9.522], [-9.956, 5.974, 9.522], [1.991, 5.974, 9.522], [-3.982, 9.956, 9.522], [-7.965, 5.974, 9.522], [-3.982, 1.991, 9.522], [-3.982, 5.974, 9.522], [-7.965, 9.956, 9.522], [0.0, 1.991, 9.522], [0.0, 5.974, 9.522], [-5.974, 3.982, 9.522], [-5.974, 7.965, 9.522], [-1.991, 3.982, 9.522], [-1.991, 7.965, 9.522], [-9.956, 3.982, 9.522], [1.991, 3.982, 9.522], [1.991, 7.965, 9.522], [-7.955, 3.991, 7.445], [-7.955, 7.974, 7.445], [-3.973, 3.991, 7.445], [-3.973, 7.974, 7.445], [-11.938, 3.991, 7.445], [0.009, 3.991, 7.445], [0.009, 7.974, 7.445], [-2.004, 9.943, 7.501], [-5.986, 5.961, 7.501], [-2.004, 1.978, 7.501], [-2.004, 5.961, 7.501], [-5.986, 9.943, 7.501], [-9.968, 5.961, 7.501], [1.979, 5.961, 7.501], [-5.898, 2.065, 5.63], [-5.898, 6.048, 5.63], [-1.915, 2.065, 5.63], [-1.915, 6.048, 5.63], [-5.898, 10.03, 5.63], [-9.88, 6.048, 5.63], [2.067, 6.048, 5.63], [-4.084, 9.892, 5.5], [-8.066, 5.91, 5.5], [-4.084, 1.928, 5.5], [-4.084, 5.91, 5.5], [-8.066, 9.892, 5.5], [-0.102, 1.928, 5.5], [-0.102, 5.91, 5.5], [-6.037, 3.88, 5.5], [-6.037, 7.863, 5.5], [-2.054, 3.88, 5.5], [-2.054, 7.863, 5.5], [-10.019, 3.88, 5.5], [1.928, 3.88, 5.5], [1.928, 7.863, 5.5], [-2.546, 2.09, 18.649], [-0.596, 6.1, 18.746], [-5.243, 6.089, 18.678], [-9.868, 6.073, 18.614], [-3.213, 10.071, 18.725], [-7.874, 10.079, 18.769], [-0.289, 3.419, 20.239], [1.683, 7.434, 20.292], [-2.987, 7.415, 20.286], [-7.625, 7.394, 20.259], [-4.917, 3.442, 20.255], [-5.589, 11.426, 20.277], [0.071, 0.798, 22.638], [2.062, 4.78, 22.638], [-2.584, 4.78, 22.638], [-7.23, 4.78, 22.638], [-0.593, 8.762, 22.638], [-5.239, 8.762, 22.638], [-2.363, 2.125, 24.25], [-0.372, 6.107, 24.25], [-5.018, 6.107, 24.25], [-9.664, 6.107, 24.25], [-3.027, 10.09, 24.25], [-7.673, 10.09, 24.25], [-0.15, 3.452, 26.649], [1.841, 7.435, 26.649], [-2.805, 7.435, 26.649], [-7.452, 7.435, 26.649], [-4.797, 3.452, 26.649], [-5.46, 11.417, 26.649], [0.071, 0.798, 28.262], [2.062, 4.78, 28.262], [-2.584, 4.78, 28.262], [-7.23, 4.78, 28.262], [-0.593, 8.762, 28.262], [-5.239, 8.762, 28.262]]}, "run_times": ["search of a film's placings with PET-MAD (141 atoms): 137 s on 16 vCPUs (AMD EPYC).", "r²SCAN+rVV10 relaxation of a slab, 5 runs (36 to 141 atoms): 27 to 429 s each on 16 vCPUs (AMD EPYC).", "r²SCAN+rVV10 relaxation of a joined cell (141 atoms): 623 s on 16 vCPUs (AMD EPYC).", "r²SCAN+rVV10 relaxation of a bare slab, 2 runs (105 atoms): 116 to 213 s each on 16 vCPUs (AMD EPYC).", "r²SCAN+rVV10 relaxation of a bare film in the DFT code, 2 runs (36 atoms): 43 to 110 s each on 16 vCPUs (AMD EPYC, Intel Xeon).", "r²SCAN+rVV10 single point of a crystal (5 atoms): 4 s on 16 vCPUs (Intel Xeon).", "HSE06 single point of a crystal (5 atoms): 20 s on 16 vCPUs (Intel Xeon).", "r²SCAN+rVV10 single point of a joined cell (141 atoms): 106 s on 16 vCPUs (AMD EPYC)."]}